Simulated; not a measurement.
{"formula": "MoSeS", "space_group": "P-3m1", "property": "point defect", "of": {"defect": "Tm on Mo's site"}, "method": {"name": "HSE06 supercell at one k-point, with the atoms held where r²SCAN+rVV10 left them after a search in PBEsol, and corrected for its size, with the 4f electrons of Tm held in the core, as many as Tm³⁺ has", "program": "VASP 6.6.1, with our DFT code for the band gap and the permittivities, and pydefect 0.10.1 for the correction", "known_error": "This sort of defect wasn't checked systematically, but donors' levels deeper than 0.1 eV were 0.3 eV from measured ones on average, and anion vacancies' 0.5 eV; any level at which the 4f shell of Tm gains or loses an electron is missing, and so is any charge that needs one."}, "notes": ["Charges from +1 to −1 were calculated, in a supercell of 54 atoms whose images lie 9.7 Å apart. There, at one mean-value k-point, away from Γ, VASP relaxed eleven defect structures with PBEsol, and then, with r²SCAN+rVV10, the best at each charge that the defect held. A relaxation stops, often at its first step in the second functional, once it is predicted to gain under 4 meV more in the first or 8 meV in the second, and that gain is counted. One that runs out of steps may have up to 50 meV left. The size correction (after Kumagai and Oba) uses a static permittivity of 6.1 to 15.8 by axis.", "No charge more negative than −1 was calculated, though it may reach one, so a level may be missing. This Tm has three valence electrons fewer than the Mo that it replaces, so the defect could take electrons as far as a charge of −3, and may well have further acceptor levels. Only the nearest neighbours are listed, so longer bonds may be left out."], "caution": "Some of these results are doubtful; see the notes after them.", "values": {"host_band_gap_eV": 1.29, "stable_charges": [0, -1], "further_charges_may_be_stable": true, "transition_levels": [{"charges": "0/-1", "above_valence_band_eV": 0.21, "below_conduction_band_eV": 1.09}]}, "structure": {"cell": {"a": 3.241, "c": 12.871}, "sites": [["Mo", "2c", 0, 0, 0.2375], ["Se", "2d", "1/3", "2/3", 0.3688], ["S", "2d", "1/3", "2/3", 0.1193]], "relaxed_in": "r²SCAN+rVV10", "starting_structure": "a calculated one from the Materials Project"}, "ground_state": {"method": "r²SCAN+rVV10", "program": "our DFT code", "energy_above_hull_meV_per_atom": 16, "magnetic_order": "none"}, "notes_on_the_results": {"notes": ["VASP then ran HSE06 on three of the defect's structures and on the perfect cell, with the atoms held. Those are the states that were stable in r²SCAN or might become so, and the hybrid hasn't tested any other charge. The valence-band top is the perfect cell's highest level, moved by r²SCAN's step from its k-point to the true top, and the gap of 1.3 eV is HSE06's by our DFT code.", "As the Fermi level rises through the gap, the defect's charge goes from 0 to −1. (0/−1) lies 0.21 eV above the valence-band top and 1.09 eV below the conduction-band bottom. No positive state was found to be stable in the gap.", "Counting from the valence-band top, the study from r²SCAN+rVV10's energies, in the same gap, has (0/−1) at 0.27 eV.", "At a charge of −1, it has 3 S at 2.53 to 2.55 Å and 3 Se at 2.70 Å, where Mo had 3 S at 2.41 Å and 3 Se at 2.52 Å. At a charge of 0, with one unpaired electron and 87% of the atoms' spin on six Mo, it has 3 S at 2.54 Å and 3 Se at 2.69 Å, where Mo had 3 S at 2.41 Å and 3 Se at 2.52 Å.", "In HSE06 some of the charge is in a band at a charge of +1, so that state is left out.", "The 4f electrons of Tm are held in the core, so any band edge, level or trapping that they would bring is left out. Not every starting structure settled in the search for a distortion that traps a hole at a charge of −1, so a lower state at a charge of 0 may have been missed.", "In r²SCAN another spin lay about as low at a charge of 0 and −1. The hybrid wasn't run with that spin, so such a charge may be more stable than it seems here.", "The remaining notes are on the crystal's structure and ground state.", "At its size, the gap in r²SCAN+rVV10 is typically 20 to 40% too narrow, by our tests, and can be under half the real one."]}, "run_times": {"this_property": ["Our DFT code, r²SCAN single point, 2 runs (6 atoms): 4 s (98 k-points) and 16 s (432 k-points) on 4 vCPUs.", "Our DFT code, r²SCAN single point with band energies, 4 runs (6 atoms, 225 k-points): from 3 s (bands at 21 k-points) to 8 s (bands at 31 k-points) on 4 vCPUs, summing to 25 s.", "Our DFT code, HSE06 single point with band energies (6 atoms, 225 k-points, bands at 3 k-points): 1.7 min on 16 vCPUs (Intel Xeon).", "Our DFT code, HSE06 single point (6 atoms, 225 k-points): 18 s on 16 vCPUs (AMD EPYC).", "Our DFT code, r²SCAN DFPT Γ-point phonons, permittivity and Born charges with their ground state (6 atoms, 225 k-points, further k-points of its own for the field's response): 49 s on 4 vCPUs (Intel Xeon 6975P-C).", "pydefect, finite-size charge corrections, 15 runs: 2 to 5 s each on 4 vCPUs, summing to 50 s.", "Its runs, timed or not, include those on the perfect crystal, and the semilocal search for the defect's structures."]}}